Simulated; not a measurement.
{"formula": "Mg3Pt", "space_group": "P6_3/mmc", "property": "optical response and colour of a metal", "method": {"name": "r²SCAN", "program": "dft", "known_error": "In our tests on 21 metals, its reflectance near 633 nm missed the measured one by 4 percentage points in the median, but by 19 to 28 in copper, TiN and AuAl₂, and in an earlier test by 38 in VN."}, "notes": ["The spectrum is that of independent particles, without local fields or spin–orbit coupling. The free electrons' damping isn't calculated, but taken as 0.1 eV. The transitions between bands are smeared by 0.1 eV, and their lifetimes, which would smooth peaks and dips, are left out.", "A reflectance is a flat surface's at normal incidence, and the colour is that of its mirror reflection in daylight. They and ε are means over polarisations. The film is free-standing and has that mean ε, and the sunlight is AM1.5G. The sphere is far smaller than the wavelength, and a value for a range is a mean over photon energy.", "The lowest plasmon is taken as the first energy at which ε₁ rises through zero with an ε₂ under 2, or under 5 if that zero is sharp. The strongest peak of energy loss can lie far higher. Over 8 eV ε₁ often grazes zero, so the plasmon can be many eV wide, and another zero could have counted. Its energy hasn't been tested against measurement.", "The remaining notes are on the crystal's structure and ground state.", "A real form can lie above another if it is made at high pressure or temperature. DFT can also misrank two forms, as r²SCAN puts rutile above anatase, and hcp Co above bcc."], "caution": "The crystal's structure or ground state is in some doubt; see the notes after the results.", "values": {"unscreened_plasma_energy_of_free_electrons_eV": 5.98, "least_unscreened_plasma_energy_over_polarisations_eV": 5.8, "polarisation_of_plasmon_and_onset": "none, as they are those of the mean ε", "lowest_plasmon_eV": 12.9, "interband_onset_eV": null, "reflectance_percent": {"450 nm": 59, "550 nm": 58, "633 nm": 58, "650 nm": 60}, "permittivity_at_633_nm": {"ε1": -5.8, "ε2": 11}, "interband_ε2": {"0.5 eV": 49, "0.75 eV": 33, "1 eV": 28, "1.25 eV": 16, "1.5 eV": 12, "2 eV": 12, "3 eV": 7.9, "5 eV": 3.4}, "plasmonic_quality_−ε1/ε2_at_633_nm": 0.51, "colour_CIELAB": {"L*": 81, "a*": -1, "b*": -1, "C*": 1}, "sunlight_absorbed_by_an_opaque_piece_percent": 30, "daylight_through_a_10_nm_film_percent": 32, "width_of_hyperbolic_range_eV": 0.0, "absorption_of_a_small_sphere_in_water_um2_per_um3": {"400 to 700 nm": 25, "700 to 1350 nm": 4.9}, "mean_interband_ε2_from_800_to_2500_nm": 26}, "structure": {"cell": {"a": 4.597, "c": 8.273}, "sites": [["Mg", "2b", 0, 0, 0.25], ["Mg", "4f", "1/3", "2/3", 0.5771], ["Pt", "2c", "1/3", "2/3", 0.25]], "relaxed_in": "r²SCAN", "starting_structure": "a calculated one from the Materials Project"}, "ground_state": {"method": "r²SCAN", "program": "dft", "energy_above_hull_meV_per_atom": 17, "magnetic_order": "none"}, "notes_on_the_results": {"notes": ["The free electrons' plasma energy is 5.98 eV (6.1 across c and 5.8 along c). With the transitions between bands, the lowest plasmon lies at 12.90 eV, where the mean ε₁ rises through zero and ε₂, with the free electrons' part, is 0.76.", "Up to 8 eV, the mean ε₂ of the transitions between bands has a local peak of 13 at 2.2 eV. It is already over 1 at 0.3 eV, the lowest energy that is looked at, so no onset is given. A clear window, in which it stays under 1 just above the plasmon, is looked for only where the plasmon lies under 5 eV.", "At 633 nm, depending on the polarisation, it reflects 60% across c and 54% along c, a contrast of 6 points.", "The absorption of a small sphere of it in water has no strong, clear peak between 0.5 and 5 eV, but rises to 140 μm² per μm³ by 5 eV. The sphere's plasmon needs ε₁ near −3.5 and a small ε₂.", "The remaining notes are on the crystal's structure and ground state.", "The crystal lies 17 meV per atom above another structure of this formula, one from the Materials Project in space group P6_3cm."]}, "run_times": {"this_property": ["r²SCAN single point with independent-particle optics (8 atoms, 600 k-points, 55 empty bands): 42 min on 4 vCPUs (AMD EPYC)."]}}